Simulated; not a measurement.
{"formula": "Be4Te3Se", "space_group": "P-4m2", "property": "effective masses", "method": {"name": "r²SCAN without spin–orbit coupling or phonons, as the bare bands' conductivity masses, averaged over each edge's carriers at 300 K", "program": "The DFT code and BoltzTraP2 26.3.1", "known_error": "In our tests against HSE06 with spin–orbit coupling, r²SCAN's mean masses were 8% off for the electrons of 12 semiconductors and 13% off for the holes of nine, which were mostly too light."}, "notes": ["A carrier's mass is the harmonic mean over directions.", "The distance to the next band is the least at one k-point, among the states within 0.1 eV of the edge.", "Spin–orbit coupling on its heavy atoms can change the masses markedly.", "Spin–orbit coupling splits a degenerate valence top, and can make the holes' density-of-states mass lighter.", "The remaining notes are on the crystal's structure and ground state.", "The gap in r²SCAN is typically 20 to 30% too narrow, by our tests.", "With spin–orbit coupling a gap in r²SCAN is usually too narrow, so it needn't be nearer the real one than the gap without."], "values": {"electron_mass_mₑ": 0.4, "electron_masses_by_direction_mₑ": {"in the ab plane": 0.29, "along c": 1.3}, "electron_density_of_states_mass_mₑ": 0.48, "effective_density_of_conduction_states_at_300_K_per_cm3": 8.2e+18, "conduction_bottom_at": "Γ", "distance_to_the_next_conduction_band_eV": 0.08, "hole_mass_mₑ": 0.41, "hole_masses_by_direction_mₑ": {"in the ab plane": 0.37, "along c": 0.52}, "hole_density_of_states_mass_mₑ": 1.0, "effective_density_of_valence_states_at_300_K_per_cm3": 2.6e+19, "valence_top_at": "Γ", "distance_to_the_next_valence_band_eV": 0.0}, "structure": {"cell": {"a": 3.92, "c": 11.049}, "sites": [["Be", "2g", 0, 0.5, 0.1299], ["Be", "2g", 0, 0.5, 0.6103], ["Te", "1a", 0, 0, 0], ["Te", "2f", 0.5, 0.5, 0.2595], ["Se", "1d", 0, 0, 0.5]], "relaxed_in": "r²SCAN", "starting_structure": "a calculated one, made by putting other elements into a structure from the Materials Project or the Crystallography Open Database and relaxing it with the learned potential PET-OMat"}, "ground_state": {"method": "r²SCAN", "program": "dft", "energy_above_hull_meV_per_atom": 28, "magnetic_order": "none"}, "notes_on_the_results": {"notes": ["Two bands meet at the valence top."]}, "run_times": {"this_property": ["r²SCAN single point with band energies, 2 runs (8 atoms, 50 k-points): 7 s (bands at 45 k-points) and 18 s (bands at 154 k-points) on 4 vCPUs (AMD EPYC).", "r²SCAN single point with band energies, 4 runs (8 atoms, 50 k-points): from 12 s (bands at 246 k-points) to 16 s (bands at 320 k-points) on 16 vCPUs, summing to 55 s.", "BoltzTraP2, band interpolation and Boltzmann transport (8 atoms, 5 bands, 672 irreducible k-points): 23 s on 4 vCPUs (AMD EPYC).", "Together these used 18 vCPU-minutes."]}}